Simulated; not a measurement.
{"formula": "Cr2Al", "space_group": "I4/mmm", "property": "optical response and colour of a metal", "method": {"name": "r²SCAN", "program": "dft", "known_error": "In our tests on 21 metals, its reflectance near 633 nm missed the measured one by 4 percentage points in the median, but by 19 to 28 in copper, TiN and AuAl₂, and in an earlier test by 38 in VN."}, "notes": ["The spectrum is that of independent particles, without local fields or spin–orbit coupling. The free electrons' damping isn't calculated, but taken as 0.1 eV. The transitions between bands are smeared by 0.1 eV, and their lifetimes, which would smooth peaks and dips, are left out.", "A reflectance is a flat surface's at normal incidence, and the colour is that of its mirror reflection in daylight. They and ε are means over polarisations. The film is free-standing and has that mean ε, and the sunlight is AM1.5G. The sphere is far smaller than the wavelength, and a value for a range is a mean over photon energy. The dip is the lowest clear local minimum from 390 to 750 nm, and its place is only rough.", "These are the figures of the magnetic order that is given, and can change much with that order. The plasma energy and colour can be far off if the moments are false.", "The remaining notes are on the crystal's structure and ground state.", "r²SCAN puts the magnetic metals Cr, Fe and Co too low in energy beside many of their compounds, so one that has been made can seem unstable, most of all where that element is among its competing phases.", "r²SCAN can give a metal moments that are too large, or that the real one lacks, and can choose the wrong order."], "caution": "Some of these results are doubtful; see the notes after them.", "structure": {"cell": {"a": 3.01, "c": 8.852}, "sites": [["Cr", "4e", 0, 0, 0.3253], ["Al", "2a", 0, 0, 0]], "relaxed_in": "r²SCAN", "starting_structure": "a calculated one from the Materials Project"}, "values": {"unscreened_plasma_energy_of_free_electrons_eV": null, "polarisation_of_plasmon_and_onset": "none, as they are those of the mean ε", "lowest_plasmon_eV": null, "interband_onset_eV": null, "reflectance_percent": {"450 nm": 53, "550 nm": 51, "633 nm": 50, "650 nm": 51}, "permittivity_at_633_nm": {"ε1": 12, "ε2": 22}, "dip_in_reflectance": {"wavelength_nm": 620, "reflectance_percent": 50}, "interband_ε2": {"0.5 eV": 22, "0.75 eV": 19, "1 eV": 19, "1.25 eV": 27, "1.5 eV": 27, "2 eV": 22, "3 eV": 20, "5 eV": 8.9}, "colour_CIELAB": {"L*": 77, "a*": -2, "b*": -2, "C*": 3}, "sunlight_absorbed_by_an_opaque_piece_percent": 47, "daylight_through_a_10_nm_film_percent": 18, "width_of_hyperbolic_range_eV": 0.0, "absorption_of_a_small_sphere_in_water_um2_per_um3": {"400 to 700 nm": 9.5, "700 to 1350 nm": 2.9}, "mean_interband_ε2_from_800_to_2500_nm": 23}, "ground_state": {"method": "r²SCAN", "program": "dft", "energy_above_hull_meV_per_atom": 15, "magnetic_order": "antiferromagnetic"}, "notes_on_the_results": {"notes": ["In this method it is a semimetal, whose few free carriers depend on how the Fermi level is smeared. Their plasma energy comes out about 1.1 eV (1.2 across c and 0.8 along c), which is too rough to count as a value, and the plasmon gets none either.", "Up to 8 eV, the mean ε₂ of the transitions between bands has local peaks of 27 at 1.4 eV, 28 at 2.5 eV and 10 at 7.0 eV. It is already over 1 at 0.3 eV, the lowest energy that is looked at, so no onset is given.", "At 633 nm, depending on the polarisation, it reflects 48% across c and 55% along c, a contrast of 7 points.", "The absorption of a small sphere of it in water has no strong, clear peak between 0.5 and 5 eV, but rises to 61 μm² per μm³ by 5 eV. The sphere's plasmon needs ε₁ near −3.5 and a small ε₂.", "From 3.66 eV to 4.11 eV, ε₁ is negative for one polarisation and positive for another, and that is the widest of several such stretches. But to count as hyperbolic it has to be larger in size than ε₂ in both, and no such range is 0.05 eV wide. Within that stretch it comes nearest at 3.75 eV, where ε is −2.8 + 20i across c and 2.3 + 17i along c."]}, "run_times": {"this_property": ["r²SCAN single point with independent-particle optics (6 atoms, 1,024 k-points, 46 empty bands, spin-polarised): 16 min on 4 vCPUs (Intel Xeon)."]}}